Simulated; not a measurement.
{"formula": "CaAg4Al4", "space_group": "I4/m", "property": "electric field gradients and quadrupole couplings", "method": {"name": "r²SCAN", "program": "dft", "known_error": "In our tests on 74 crystals, 83 quadrupole couplings of various elements lay typically 10% from the measured ones, and within 25% four times in five, though small ones can be far off."}, "notes": ["The gradients are for atoms at rest. Vzz is the tensor's principal value of largest size. A coupling is the size of eQVzz/h, for the isotope's tabulated quadrupole moment Q (Stone, IAEA, INDC(NDS)-0833, 2021)."], "caution": "Some of these results are doubtful; see the notes after them.", "values": {"sites": {"Ca": {"Vzz_1e21_V_per_m2": 2.57, "asymmetry": 0.0, "isotope": "43Ca", "quadrupole_coupling_size_MHz": 2.54, "highest_NQR_line_MHz": 0.543}, "Ag": {"Vzz_1e21_V_per_m2": 12.3, "asymmetry": 0.23}, "Al": {"Vzz_1e21_V_per_m2": -1.92, "asymmetry": 0.06, "Vzz_axis": "at right angles to c (along its bonds to Ag and Al)", "isotope": "27Al", "quadrupole_coupling_size_MHz": 6.8, "highest_NQR_line_MHz": 2.04}}}, "structure": {"cell": {"a": 8.803, "c": 4.794}, "sites": [["Ca", "2a", 0, 0, 0], ["Ag", "8h", 0.1998, 0.3223, 0], ["Al", "8h", 0.1026, 0.6093, 0]], "relaxed_in": "r²SCAN", "starting_structure": "a calculated one from the Alexandria database"}, "ground_state": {"method": "r²SCAN", "program": "dft", "energy_above_hull_meV_per_atom": 88, "magnetic_order": "none"}, "notes_on_the_results": {"notes": ["Among the atoms of Al, Vzz lies along 2 different directions.", "By Löwdin's projections, Al's p orbital along the axis of Vzz holds 0.92 electrons, and the two across it 0.85 each on average. These counts move charge from anions to cations, so they compare only between sites with like neighbours, and to about 0.03 electron. In our tests an imbalance of under 0.2 electron followed the gradient poorly.", "At Ca and Ag, a coarser mesh of k-points may change the gradient by up to a quarter, or by 0.04 × 10²¹ V/m² where it is small."]}, "run_times": {"this_property": ["r²SCAN single point with electric field gradients, 2 runs (9 atoms): 7 s (1,215 k-points) and 23 s (2,592 k-points) on 16 vCPUs.", "r²SCAN single point (9 atoms, 648 k-points): 33 s on 4 vCPUs (Intel Xeon).", "Together these used 10 vCPU-minutes."]}}